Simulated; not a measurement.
{"formula": "NaCrTiO4", "space_group": "Imma", "property": "magnetic ground state among collinear orders", "method": {"name": "r²SCAN+U (U = 1 eV on Cr and 1.4 eV on Ti)", "program": "dft", "known_error": "On oxides and halides with a U in our tests, it told rightly whether a magnet has a net moment or is an antiferromagnet in 158 of 184, missed measured ordered moments by 0.3 μB on average, and gave an order to 10 of 11 that really have none. Its competing phases and elements may have used any of our builds. Put on one zero, their energies agreed within 0.13 meV per atom in nine of ten, but about one magnetic run in fifty ended in another state."}, "notes": ["The moments are spins alone, and a site's is that within a sphere whose radius is about 0.4 of its atom's shortest bond.", "In our tests on oxides, the gap in r²SCAN with a U missed measured ones by 0.5 eV on average, and was about as often too wide as too narrow."], "caution": "Some of these results are doubtful; see the notes after them.", "values": {"magnetic_order": "antiferromagnetic", "kind_of_order_is_decided_in_this_method": true, "net_moment_μB_per_formula_unit": 0.0, "site_moments_μB": {"Cr": [2.47, -2.47]}, "list_of_orders": [{"order": "the ground state's order (spins opposed in none of the Cr–Cr pairs at 3.07 Å, all at 5.23 Å and 4/5 at 6.06 Å)", "energy_meV_per_magnetic_atom": -2.2}, {"order": "spins opposed in half of the Cr–Cr pairs at 3.07 Å, half at 5.23 Å and 3/5 at 6.06 Å", "energy_meV_per_magnetic_atom": -1.2}, {"order": "spins opposed in half of the Cr–Cr pairs at 3.07 Å, half at 5.23 Å and 2/5 at 6.06 Å", "energy_meV_per_magnetic_atom": -1.2}, {"order": "spins opposed in none of the Cr–Cr pairs at 3.07 Å, half at 5.23 Å and 3/5 at 6.06 Å", "energy_meV_per_magnetic_atom": -1.1}, {"order": "spins opposed in all of the Cr–Cr pairs at 3.07 Å, none at 5.23 Å and 4/5 at 6.06 Å", "energy_meV_per_magnetic_atom": -1.0}, {"order": "parallel spins", "energy_meV_per_magnetic_atom": 0}]}, "structure": {"cell": {"a": 6.062, "b": 6.145, "c": 8.52}, "sites": [["Na", "4e", 0, 0.25, 0.6255], ["Cr", "4a", 0, 0, 0], ["Ti", "4c", 0.25, 0.25, 0.25], ["O", "8h", 0, 0.0409, 0.2365], ["O", "8i", 0.2127, 0.25, 0.0217]], "relaxed_in": "r²SCAN+U (U = 1 eV on Cr and 1.4 eV on Ti)", "starting_structure": "a calculated one from the Alexandria database"}, "ground_state": {"method": "r²SCAN+U", "program": "dft", "energy_above_hull_meV_per_atom": 47}, "notes_on_the_results": {"notes": ["By their coarse meshes of k-points, the list's energies can be several meV off.", "Spins are parallel out to 3.07 Å, and opposed in all of the Cr–Cr pairs at 5.23 Å and in 4/5 at 6.06 Å. The spins form alternating (001) layers, 4.3 Å apart.", "This is the lowest state found from nine collinear starts. The list's distances and energies, per Cr, are from rougher runs with fewer k-points, on the structure relaxed from parallel spins. With the full k-points, and relaxed only where that promised a gain, this state lies 2.2 meV per Cr below parallel spins. Relaxing this order promised next to no gain, so its structure is the one to which the parallel start relaxed. The list leaves out further states, from +0.1 up."]}}